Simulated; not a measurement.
{"formula": "Ag2CdSiTe4", "space_group": "I-42m", "property": "vacancy", "of": {"defect": "Ag vacancy", "charge": 0}, "method": {"name": "r²SCAN+rVV10 supercell, relaxed in a fixed cell", "program": "dft", "known_error": "In 25 pure metals the vacancy's energy was 0.3 eV from the measured one on average and up to 1.1 eV off, and five vacancies other than O's in compounds with a gap were 0.2 to 1.1 eV too low; no alloy or metallic compound was checked, and of magnetic compounds only two oxides, whose O vacancies were 0.3 and 0.9 eV too high."}, "notes": ["It is in a supercell of 64 atoms that repeats every 12.5 Å.", "In the compound the chemical potential of Ag is at most its element's, and wherever it is lower, the vacancy costs less by as much.", "This functional tends to spread holes that may really be localised, with a distortion and a deep level, and no starting structure was made to localise a single one.", "Only the neutral defect was calculated, though in a crystal with a gap a charged one may cost less.", "The values leave out spin–orbit coupling.", "The remaining notes are on the crystal's structure and ground state.", "r²SCAN+rVV10 puts Cu's and Ag's filled d levels too high, so such a compound's gap is typically 0.6 to 1.1 eV too narrow, and can close.", "With spin–orbit coupling a gap in r²SCAN+rVV10 is usually too narrow, so it needn't be nearer the real one than the gap without."], "caution": "Some of these results are doubtful; see the notes after them.", "structure": {"cell": {"a": 6.269, "c": 12.613}, "sites": [["Ag", "4d", 0, 0.5, 0.25], ["Cd", "2a", 0, 0, 0], ["Si", "2b", 0, 0, 0.5], ["Te", "8i", 0.2276, 0.2276, 0.3785]], "relaxed_in": "r²SCAN+rVV10", "starting_structure": "a calculated one, made by putting other elements into a structure from the Materials Project or the Crystallography Open Database and relaxing it with the learned potential PET-OMat"}, "values": {"formation_energy_with_its_atom_put_in_its_element_eV": 0.2, "the_same_with_no_atom_moved_eV": 0.71, "element_as": "fcc Ag (space group Fm-3m)", "change_of_net_moment_muB": null}, "ground_state": {"method": "r²SCAN+rVV10", "program": "dft", "energy_above_hull_meV_per_atom": 13, "magnetic_order": "none"}, "notes_on_the_results": {"notes": ["Relaxing moves the nearest atoms: 4 Te by 0.28 Å inwards.", "It has no moment in this cell, where both spins share an odd number of electrons equally, though a lone vacancy would have at least one unpaired. The crystal's gap in r²SCAN+rVV10 is 0.66 eV, and the vacancy leaves 1.0 holes in the valence band or near it. Electrons or holes crowd the band of so small a cell, and an estimate of that, 0.13 eV, has been taken off the energy. Even so, the vacancy's energy can lie 0.5 eV from a lone one's.", "A learned potential (PET-OMat) gave DFT its first guess, and found no other low minimum by pushing the atoms around this vacancy. From the undistorted crystal, DFT reached the same energy."]}, "run_times": {"this_property": ["The learned potential PET-OMat, relaxations of a supercell with a vacancy (63 atoms, 1 defect position): 33 s on 16 vCPUs (AMD EPYC).", "r²SCAN+rVV10 relaxation in a fixed cell, 3 runs (9 k-points): from 45 s to 50 s (both of those: 63 atoms, 5 steps) on 16 vCPUs (AMD EPYC), summing to 2.4 min.", "r²SCAN+rVV10 single point, 6 runs (63 atoms): from 29 s (9 k-points) to 68 s (9 k-points, spin-polarised) on 16 vCPUs (AMD EPYC), summing to 5.4 min.", "r²SCAN+rVV10 single point (8 atoms, 72 k-points): 9 s on 4 vCPUs (AMD EPYC).", "Together these used 2.2 vCPU-hours.", "Its runs, timed or not, include those on the perfect crystal, but not any shared ones behind its element's energy."]}}